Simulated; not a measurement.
{"formula": "U3Al2Si3", "space_group": "I4cm", "property": "electric field gradients and quadrupole couplings", "method": {"name": "r²SCAN", "program": "dft", "known_error": "In our tests on 74 crystals, none a known magnet or with a U, 83 quadrupole couplings lay typically 10% from the measured ones, but small ones can be far off, and in four salts with nearly degenerate d orbitals Fe's Mössbauer splittings were mostly 1.6 to 3 times too large."}, "notes": ["The gradients are for atoms at rest. Vzz is the tensor's principal value of largest size. A coupling is the size of eQVzz/h, for the isotope's tabulated quadrupole moment Q (Stone, IAEA, INDC(NDS)-0833, 2021). A site's number counts its element's sites in the structure's order.", "Spin–orbit coupling is left out, which can move the gradients at and beside U. In our tests it moved some heavy elements' by next to nothing, and Bi's in Bi₂Se₃ by over half.", "The remaining notes are on the crystal's structure and ground state.", "A partly filled 5f shell has several states in r²SCAN, and a calculation can end in one that is up to 0.1 eV per atom above the lowest, with another gap and another ranking of the magnetic orders. In our tests, r²SCAN's volumes for metals with moments on uranium ran from 4% too small to 7% too large.", "DFT can miss strong correlation in the 5f bands of uranium, so the real states at the Fermi level may be quite different.", "r²SCAN can give a metal moments that are too large, or that the real one lacks, and can choose the wrong order."], "caution": "Some of these results are doubtful; see the notes after them.", "values": {"sites": {"U1": {"Vzz_1e21_V_per_m2": null}, "U2": {"Vzz_1e21_V_per_m2": null}, "Al": {"Vzz_1e21_V_per_m2": 1.03, "asymmetry": 0.64, "isotope": "27Al", "quadrupole_coupling_size_MHz": 3.64, "highest_NQR_line_MHz": 1.02}, "Si1": {"Vzz_1e21_V_per_m2": -0.97, "asymmetry": 0.17}, "Si2": {"Vzz_1e21_V_per_m2": -2.6, "asymmetry": 0.73}}}, "structure": {"cell": {"a": 7.732, "c": 11.087}, "sites": [["U", "4a", 0, 0, 0], ["U", "8c", 0.159, 0.659, 0.224], ["Al", "8c", 0.1363, 0.6363, 0.9193], ["Si", "4a", 0, 0, 0.2519], ["Si", "8c", 0.1508, 0.6508, 0.5345]], "relaxed_in": "r²SCAN", "starting_structure": "a calculated one from the Materials Project"}, "ground_state": {"method": "r²SCAN", "program": "dft", "energy_above_hull_meV_per_atom": 7, "magnetic_order": "antiferromagnetic", "kind_of_order_is_decided_in_this_method": false}, "notes_on_the_results": {"notes": ["In 10²¹ V/m², Vzz comes out as −11.9 (asymmetry 0.76) at U1 and −13.4 (asymmetry 0.96) at U2. That isn't given as a value, since the f shell may be partly filled, and this calculation can't be relied on for which of its orbitals are filled.", "By Löwdin's projections, Al's p orbital along the axis of Vzz holds 0.62 electrons, and the two across it 0.69 each on average. These counts move charge from anions to cations, so they compare only between sites with like neighbours, and to about 0.03 electron. In our tests an imbalance of under 0.2 electron followed the gradient poorly.", "At Si1 and Si2, a coarser mesh of k-points may change the gradient by up to a quarter, or by 0.04 × 10²¹ V/m² where it is small.", "The gradients are those of the magnetic state, whose order, uneven filling of the orbitals or slight distortion can give a site a gradient or an asymmetry that the structure's symmetry forbids. Where it makes a site's atoms differ, the largest is given. Vzz runs from +0.99 to +1.03 at Al, from −13.4 to +12.2 at U2 and from −2.60 to −2.41 at Si2. An NQR line leaves out the hyperfine field of that order, which would split it.", "Where the asymmetry is near 1, Vzz's sign and axis say little.", "The remaining notes are on the crystal's structure and ground state.", "The ground state's moments on uranium are the spins alone, without the orbital moments that spin–orbit coupling brings. The real moments on uranium, and their order, may be quite different, and in many such metals they vanish.", "The magnetic order is undecided, since the lowest states are too close to rank with confidence.", "A distortion to a lower symmetry strains the crystal by up to 0.2% and shifts atoms by up to 0.02 Å, which is averaged out in the structure that is given.", "Spin–orbit coupling takes the ground state's density of states at the Fermi level from 0.62 to 0.79 per eV per atom. So large a change may come from a sharp peak, and is then unreliable."]}, "run_times": {"this_property": ["r²SCAN single point with electric field gradients, with its SCF unconverged, 4 runs (32 atoms, spin-polarised): from 17 min (90 k-points) to 60 min (150 k-points) on 16 vCPUs (AMD EPYC), summing to 2.5 h.", "r²SCAN single point with electric field gradients, 2 runs (32 atoms, spin-polarised): 31 min (90 k-points) and 85 min (150 k-points) on 32 vCPUs.", "r²SCAN single point, with its SCF unconverged (32 atoms, 150 k-points, spin-polarised): 29 min on 16 vCPUs (AMD EPYC).", "r²SCAN single point (32 atoms, 150 k-points, spin-polarised): 31 min on 32 vCPUs (AMD EPYC).", "Together these used 126 vCPU-hours."]}}